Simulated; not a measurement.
{"formula": "Tb2B2C3", "space_group": "Cmmm", "property": "plasma frequency and Fermi velocity", "method": {"name": "r²SCAN", "program": "Our DFT code and BoltzTraP2 26.3.1", "known_error": "In our tests on 28 metals, its plasma frequencies missed the measured ones by 13% in the median and were mostly too high, most of all in the magnets Fe and FeSn, at 1.7 and 2.6 times the measured."}, "notes": ["BoltzTraP2 interpolated the bands from 1050 irreducible k-points. The sums over the Fermi surface are at 300 K, without spin–orbit coupling. The plasma frequency is Drude's, unscreened. All electrons are taken to have one mean free path λ, which isn't calculated. Correlations that make electrons heavier are left out.", "The remaining notes are on the crystal's structure and ground state.", "Tb is calculated as trivalent, with its 4f electrons held in the core, so their moment and levels are left out. Its PAW file is pslibrary's, regenerated with an added f projector that was set by agreement with VASP."], "values": {"plasma_frequency_eV": 3.4, "rms_fermi_velocity_1e5_m_per_s": 6.11, "resistivity_times_mean_free_path_1e-16_ohm_m2": 28.4, "lowest_plasma_frequency_eV": 3.2, "highest_plasma_frequency_eV": 3.49, "resistivity_times_mean_free_path_along_best_axis_1e-16_ohm_m2": 25.4, "resistivity_times_mean_free_path_along_worst_axis_1e-16_ohm_m2": 31.6}, "structure": {"cell": {"a": 3.389, "b": 13.239, "c": 3.694}, "sites": [["Tb", "4i", 0, 0.1368, 0], ["B", "4j", 0, 0.2834, 0.5], ["C", "2c", 0.5, 0, 0.5], ["C", "4j", 0, 0.3996, 0.5]], "relaxed_in": "r²SCAN", "starting_structure": "a calculated one from the Materials Project"}, "ground_state": {"method": "r²SCAN", "program": "our DFT code", "energy_above_hull_meV_per_atom": 120, "magnetic_order_without_4f_moments": "none"}, "notes_on_the_results": {"notes": ["The plasma frequency is 3.49 eV along b, 3.49 along a and 3.20 along c, with a root mean square of 3.40. On their own k-mesh, these sums have 0.14 states per eV and atom at the Fermi level.", "The resistivity times λ is 25.4 × 10⁻¹⁶ Ω m² along b, 28.7 along a and 31.6 along c, with a harmonic mean of 28.4."]}, "run_times": {"this_property": ["Our DFT code, r²SCAN single point with band energies (7 atoms, 540 k-points, bands at 170 k-points): 12 s on 4 vCPUs (AMD EPYC).", "Our DFT code, r²SCAN single point with band energies, 4 runs (7 atoms, 540 k-points): from 7 s (bands at 417 k-points) to 9 s (bands at 320 k-points) on 16 vCPUs (AMD EPYC), summing to 31 s.", "BoltzTraP2, band interpolation and Boltzmann transport, 3 runs (7 atoms, 3 bands): from 10 s (170 irreducible k-points) to 16 s (1,050 irreducible k-points) on 4 vCPUs (AMD EPYC), summing to 39 s.", "Together these used 12 vCPU-minutes."]}}